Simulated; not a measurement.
{"formula": "Cs2RbGdF6", "space_group": "Fm-3m", "property": "refractive index and optical absorption", "method": {"name": "r²SCAN by independent particles, moved to HSE06's gap, without excitons, local fields, phonons or spin–orbit coupling", "program": "dft", "known_error": "We have no test on magnets, and in our tests on 54 other crystals with direct gaps over 1.2 eV, it missed the refractive index measured below the gap by 3% on average."}, "notes": ["In a magnet one shift for all transitions is crude, and those within an ion's own shell, which colour many such crystals, are missing. r²SCAN misplaces the f levels of Gd, so the transitions from or to them are unreliable.", "The onsets rest on HSE06's gap, which is too narrow in such halides, and leave out excitons, which lower a real edge and so take back part of that error. In our tests on five, that gap lay from 1.5 eV under the measured edge of absorption to 0.3 above it.", "The remaining notes are on the crystal's structure and ground state.", "The gap of a halide in r²SCAN is typically 25 to 35% too narrow, by our tests.", "r²SCAN can choose the wrong magnetic order, or give one to a crystal that really has none."], "caution": "The crystal's structure or ground state is in some doubt; see the notes after the results.", "values": {"refractive_index_at_long_wavelengths": 1.46, "electronic_permittivity": 2.12, "refractive_index_at_589_nm": 1.46, "abbe_number": 91, "onset_of_direct_absorption_at_1_per_μm_eV": 8.82, "onset_above_band_gap_eV": 0.99, "onset_of_direct_absorption_at_10_per_μm_eV": 9.3, "direct_absorption_at_589_nm_per_μm": 0, "efficiency_of_an_ideal_solar_cell_0.5_μm_thick_by_direct_absorption_percent": 0.0}, "structure": {"cell": {"a": 9.734}, "sites": [["Cs", "8c", 0.25, 0.25, 0.25], ["Rb", "4a", 0, 0, 0], ["Gd", "4b", 0.5, 0.5, 0.5], ["F", "24e", 0.2732, 0, 0]], "relaxed_in": "r²SCAN", "starting_structure": "a calculated one from the Open Quantum Materials Database"}, "ground_state": {"method": "r²SCAN", "program": "dft", "energy_above_hull_meV_per_atom": 17, "magnetic_order": "ferromagnetic", "kind_of_order_is_decided_in_this_method": false}, "notes_on_the_results": {"notes": ["Every transition is moved up by 1.77 eV, which makes the least direct gap 7.84 eV, as in HSE06. That is also its band gap, to within 0.02 eV.", "The transition across r²SCAN's least direct gap, at Γ, is allowed: its Kane energy 2|p|²/m is 1.01 eV, as a mean over polarisations. That is summed over the 3 transitions within about 0.03 eV of the lowest.", "Direct absorption that is under 1 per μm, but can still matter in a thick piece, begins at the least direct gap of 7.84 eV.", "Up to 15 eV, the mean ε₂, smoothed by 0.1 eV, has peaks of 1.6 at 10.3 eV, 2.6 at 11.3 eV and 1.3 at 13.8 eV.", "The remaining notes are on the crystal's structure and ground state.", "The crystal lies 17 meV per atom above another structure of this formula, one built by analogy with a form of Cs₂RbBiF₆, in space group P2_1/c.", "The magnetic order is undecided, since the lowest states are too close to rank with confidence."]}, "run_times": {"this_property": ["HSE06 single point with band energies (10 atoms, 3×3×3 k-mesh, bands at 3 k-points, spin-polarised): 17 s on 16 vCPUs (Intel Xeon).", "r²SCAN single point with independent-particle optics (10 atoms, 6×6×6 k-mesh, 106 bands, k·p interpolation between the k-points, spin-polarised): 64 s on 4 vCPUs (Intel Xeon).", "r²SCAN single point with independent-particle optics (10 atoms, 6×6×6 k-mesh, 1 k-point for the optics, 40 empty bands, spin-polarised): 71 s on 4 vCPUs (Intel Xeon).", "Together these used 14 vCPU-minutes."]}}